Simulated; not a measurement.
{"formula": "Ta4C2SbP", "space_group": "P-6m2", "property": "orbital make-up of the electronic states", "method": {"name": "r²SCAN, with Löwdin's projections of the states", "program": "our DFT code", "known_error": "In our tests on 61 crystals, our DFT code and VASP agreed within 0.05 eV on a centre and 1 point on a share nine times in ten, but another choice of orbitals often changes a share by 10 to 60% of itself, and typically moves a centre by 0.1 eV, or by 0.3 for an early metal's d and 0.7 for a metal's p."}, "notes": ["Our DFT code projects the states on free atoms' orbitals, made orthogonal by Löwdin's method, and our own script averages over energy, so counts and shares are approximate.", "A shell's centre is the mean energy of the middle 80% of its filled states, over all its element's atoms, and its marks are the means around their 10% and 90% points. Its count includes its share of the bonds, so a formally empty shell has one too.", "Energies are from the Fermi level, and states are counted down to −17 eV. A shell may have gaps between its marks, so its centre is a mean and needn't be a level. Weight in a distant band can pull a mark far out, and the centre too.", "Densities of states are of both spins, and are converged to about 5%, except beside narrow peaks and in dips. Those at the Fermi level are averaged over about 0.1 eV, so beside a steep edge they take in its tail.", "The rest of the states lies in shells that aren't named, such as most elements' outer s, or in no orbital, as between the atoms. Most metals' empty p shells aren't projected on, so their neighbours' counts and shares take in part of that weight.", "These states are calculated without spin–orbit coupling, which would split Sb 5p and Ta 5d."], "structure": {"cell": {"a": 3.32, "c": 12.224}, "sites": [["Ta", "2g", 0, 0, 0.3603], ["Ta", "2h", "1/3", "2/3", 0.1776], ["C", "2i", "2/3", "1/3", 0.2645], ["Sb", "1a", 0, 0, 0], ["P", "1d", "1/3", "2/3", 0.5]], "relaxed_in": "r²SCAN", "starting_structure": "a calculated one from the Open Quantum Materials Database"}, "values": {"filled_shells": {"Ta 5d": {"electrons_per_atom": 4.0, "centre_eV": -4.08, "lower_mark_eV": null, "upper_mark_eV": -0.9}, "C 2p": {"electrons_per_atom": 3.3, "centre_eV": -5.33, "lower_mark_eV": -7.2, "upper_mark_eV": -3.4}, "Sb 5s": {"electrons_per_atom": 1.5, "centre_eV": -10.61, "lower_mark_eV": -12.7, "upper_mark_eV": -5.8}, "Sb 5p": {"electrons_per_atom": 3.5, "centre_eV": -4.34, "lower_mark_eV": -8.0, "upper_mark_eV": -1.1}, "P 3p": {"electrons_per_atom": 3.7, "centre_eV": -4.66, "lower_mark_eV": -7.3, "upper_mark_eV": -2.3}}, "states_at_the_fermi_level_per_eV_per_atom": 0.42, "mean_states_per_eV_per_atom_in_ranges_from_the_fermi_level": {"−1.5 to 0 eV": 0.33, "−0.3 to 0 eV": 0.31, "0 to 0.3 eV": 0.45, "0 to 1.5 eV": 0.48}, "shares_at_the_fermi_level_percent": {"Ta 5d": 78, "Sb 5p": 7, "C 2p": 5, "P 3p": 3, "Sb 5s": 1, "the rest": 6}, "states_at_the_fermi_level_per_eV_per_atom_of_its_element": {"Ta 5d": 0.65, "C 2p": 0.084, "Sb 5s": 0.021, "Sb 5p": 0.25, "P 3p": 0.093}}, "ground_state": {"method": "r²SCAN", "program": "our DFT code", "energy_above_hull_meV_per_atom": 105, "magnetic_order": "none"}, "notes_on_the_results": {"notes": ["Part of Ta 5d lies far down, among the s bands, which pull its lower mark down to −9.6 eV, so that isn't given as a value.", "Within 1.5 eV of the Fermi level the density of states, per eV and atom and averaged over about 0.1 eV, is highest (0.74) at +1.45 eV. Within 1.5 eV of the Fermi level it is lowest (0.23) at −0.40 eV."]}, "run_times": {"this_property": ["Our DFT code, r²SCAN single point with density of states (8 atoms, 432 k-points, 3,174-point k-mesh for the density of states): 62 s on 4 vCPUs (AMD EPYC)."]}}